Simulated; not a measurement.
{"formula": "SiC", "crystal": "4H-SiC", "space_group": "P6_3mc", "property": "how much a point defect lowers the lattice thermal conductivity", "of": {"defect": "B between the atoms", "charge": 1, "unpaired_electrons": 0, "masses_amu": {"B": 10.8}, "1e20_per_cm3_as_percent_of_the_atoms": 0.1}, "series": ["Defects between the atoms in 4H-SiC, at a charge of +1, as scatterers of heat", "B between the atoms in 4H-SiC, at each charge, as a scatterer of heat", "B between the atoms in different crystals, at a charge of +1, as a scatterer of heat"], "method": {"programs": "VASP 6.6.1 for the forces, phono3py 4.13 for three-phonon scattering and the Boltzmann equation, FourPhonon 1.3 for four-phonon scattering, and our own scripts for the sum over the three lowest branches, isotope scattering (by Tamura's formula), relaxations, force constants and T-matrix", "steps": ["The defect's spin and starting structure were taken from a separate search of ours in VASP, among several structures. By that search's energies in r²SCAN, set against HSE06's band edges, this is its stable charge for Fermi levels from 1.56 to 2.65 eV above the valence-band top, in a gap of 3.14 eV.", "It was relaxed in r²SCAN in supercells of 72 and 256 sites, and from r²SCAN's structure in HSE06 and in PBEsol in 72, each at that method's own lattice constants, in a uniform background charge. Since one k-point can distort a defect in the small supercell, r²SCAN relaxed it there with 3 symmetric ones, and the force that one alone then leaves was taken out of the other two methods' relaxations. Its distances and stretching constants are given for the large supercell in r²SCAN, and for the small one in the other two.", "In each of those, force constants were calculated for the guest and its first neighbours, and for any far-moved or spin-bearing atoms and their neighbours, by moves of ±0.02 Å, with symmetry used for equivalent atoms. In r²SCAN's small supercell that was done for the nearest 13 atoms, out to about the second neighbours, and every method takes the outer ones' part from there. HSE06 and PBEsol take the change from the small supercell to the large one from r²SCAN. Further out, to about 8 Å, the change in the force constants comes from the defect's strain and the pure crystal's third-order constants.", "Each phonon's rate of scattering is the T-matrix's, which holds to all orders for one defect in an endless crystal (after Mingo and others, 2010). It's averaged over the defect's orientations, multiplied by the concentration, and added to the phonon's other rates. A rate that is given for a frequency is a weighted mean over the phonons within about 12% of it, each scaled to it as the fourth power (or within about 20% and as the square, for the pure crystal's). So near a sharp resonance it can be far from the rate at that very frequency. Mass and bonds interfere, so their separate parts don't add up to the whole. A resonance here is a frequency at which one scattering channel's phase shift rises through an odd multiple of π/2, where that channel scatters as strongly as it can. It may be sharp or very broad, and is counted only if the shift goes on by at least 0.1π before it falls back. The shifts are found with the crystal's spectrum smoothed over about 0.2% of its highest frequency, so a resonance that needs a sharper feature of that spectrum, such as a flat band's edge, isn't counted. In 200 tests on coarser grids of frequencies and wavevectors, 96% gave the same result within 3%. In the others the lowest resonance moved by up to 60%, or was found on only one grid.", "The pure crystal was relaxed in each method, at 0 K and with no thermal expansion. HSE06's was relaxed in r²SCAN with the hybrid's change in the forces and stress added, as found in a supercell of 72 atoms.", "Its harmonic force constants come from moving each atom by ±0.02 Å, in r²SCAN in a supercell of 256 atoms. HSE06's and PBEsol's are those, plus the method's own difference from r²SCAN in 72 atoms. Each supercell has one k-point, away from Γ, and a cutoff of 420 eV. The dipoles' long-range part has VASP's Born charges in PBEsol, and the electronic permittivity in r²SCAN from our DFT code. It's multiplied by 1.02 in HSE06 and 0.92 in PBEsol, as fitted to their distant force constants.", "Its third- and fourth-order constants were fitted to the forces in small, randomly shaken supercells, in r²SCAN and in PBEsol. HSE06 has no fit of its own. It takes r²SCAN's, with the third order multiplied by 1.03, the ratio of the two methods' cubic forces in one shaken supercell.", "The conductivity is the lattice's alone, with three-phonon, four-phonon and natural isotope scattering, and is a mean over directions unless one is named. Relaxation times were summed over a mesh of 3,703 wavevectors, except in the three lowest branches, which our own script summed over 6,000 distinct ones that crowd towards Γ. There the three- and four-phonon rates are interpolated, with the three-phonon ones near Γ calculated on meshes two and four times as fine. For longer waves than were calculated, both are taken to fall as the square of the frequency. What the full solution of the Boltzmann equation adds to the relaxation times' result was taken from a mesh of 1,125 wavevectors, and the tunnelling between branches was added."], "known_error": "This method missed our pass mark against measurements at 300 K. For 11 impurities that give few free carriers, r²SCAN's added thermal resistivity is typically off by a factor of 1.6, either way, where the mark was 1.5. The worst three are off by 2.5 to 3, and the conductivity itself typically by 22%. Of 21 pairs of their samples that differ clearly, 15 are in the right order. A twelfth impurity gave no result. No interstitial is in that check. It's much worse for dopants that give free carriers. For five in Si, 3C-SiC and GaN, the measured added resistivity is typically four times r²SCAN's, and can be far more, probably because the carriers' own scattering is left out. So these values aren't those of a crystal with that many free carriers. The change in the force constants is cut off beyond the nearest atoms, in every method alike. Against r²SCAN's own forces for a frozen sound wave, on ten dopants, that put the bonds' part of the scattering off by about 10% in the middle of the acoustic band, and by a typical factor of 1.5 (2.7 at worst) at the lowest frequencies tested, either way. Against published calculations of 12 defects, r²SCAN's added resistivity is within 40% for nine. For three shallow dopants it's about two to four times smaller than theirs, which we haven't explained."}, "results": {"r²SCAN": {"mean_conductivity_at_300_K_without_free_carriers_W_per_m_K": {"pure": 412, "1e17 per cm³": 412, "1e18 per cm³": 407, "1e19 per cm³": 371, "1e20 per cm³": 254, "1e21 per cm³": 131}, "defects_per_cm3_that_lower_it_by": {"a tenth": 1e+19, "half": 2.3e+20}, "with_1e20_defects_per_cm3": {"fall_at_300_K_percent": 38, "added_thermal_resistivity_at_300_K_m_K_per_kW": 1.5, "conductivity_at_300_K_with_part_of_the_scattering_W_per_m_K": {"the change of the bonds alone, as if the guest had no mass": 260}, "other_conductivities_W_per_m_K": {"across c, at 300 K": {"pure": 438, "with_defects": 261}, "along c, at 300 K": {"pure": 361, "with_defects": 240}, "at 200 K": {"pure": 898, "with_defects": 492}, "at 400 K": {"pure": 260, "with_defects": 174}, "at 600 K": {"pure": 150, "with_defects": 111}, "with boundaries that limit free paths to 20 nm, at 300 K": {"pure": 32.1, "with_defects": 25.1}, "with boundaries that limit free paths to 100 nm, at 300 K": {"pure": 93.8, "with_defects": 56.7}, "with boundaries that limit free paths to 1000 nm, at 300 K": {"pure": 233, "with_defects": 123}}, "below_which_half_of_the_heat_is_carried_by_relaxation_times_at_300_K": {"frequency_THz": {"pure": 5.1}, "free_path_nm": {"pure": 700}}, "mean_scattering_rates_of_phonons_at_300_K_per_ns": {"2 THz": {"by_the_defects": 0.063, "by_their_bonds_alone": 0.053, "in_the_pure_crystal": 1.9}, "3 THz": {"by_the_defects": 0.39, "by_their_bonds_alone": 0.34, "in_the_pure_crystal": 6.6}, "4 THz": {"by_the_defects": 1.8, "by_their_bonds_alone": 1.6, "in_the_pure_crystal": 6.6}, "6 THz": {"by_the_defects": 51, "by_their_bonds_alone": 49, "in_the_pure_crystal": 22}, "8 THz": {"by_the_defects": 99, "by_their_bonds_alone": 95, "in_the_pure_crystal": 30}, "12 THz": {"by_the_defects": 110, "by_their_bonds_alone": 84, "in_the_pure_crystal": 100}}}, "lowest_resonance": {"frequency_THz": 7.1}, "the_guest's_neighbours": [{"to": "3 C", "distance_Å": 1.74, "stretching_constant_eV_per_Å2": 4.1}, {"to": "3 Si", "distance_Å": 2.21, "stretching_constant_eV_per_Å2": 5.8}, {"to": "3 Si", "distance_Å": 2.26, "stretching_constant_eV_per_Å2": 2.3}], "principal_stiffnesses_against_moving_that_atom_alone_eV_per_Å2": {"B": [11.5, 12.4, 12.4]}}, "HSE06": {"mean_conductivity_at_300_K_without_free_carriers_W_per_m_K": {"pure": 454, "1e17 per cm³": 453, "1e18 per cm³": 447, "1e19 per cm³": 405, "1e20 per cm³": 269, "1e21 per cm³": 133}, "defects_per_cm3_that_lower_it_by": {"a tenth": 9.1e+18, "half": 1.9e+20}, "with_1e20_defects_per_cm3": {"fall_at_300_K_percent": 41, "added_thermal_resistivity_at_300_K_m_K_per_kW": 1.5, "conductivity_at_300_K_with_part_of_the_scattering_W_per_m_K": {"the change of the bonds alone, as if the guest had no mass": 275}, "other_conductivities_W_per_m_K": {"across c, at 300 K": {"pure": 482, "with_defects": 277}, "along c, at 300 K": {"pure": 396, "with_defects": 254}, "at 200 K": {"pure": 973, "with_defects": 507}, "at 400 K": {"pure": 287, "with_defects": 186}, "at 600 K": {"pure": 165, "with_defects": 120}, "with boundaries that limit free paths to 20 nm, at 300 K": {"pure": 33.0, "with_defects": 25.9}, "with boundaries that limit free paths to 100 nm, at 300 K": {"pure": 98.2, "with_defects": 58.7}, "with boundaries that limit free paths to 1000 nm, at 300 K": {"pure": 251, "with_defects": 127}}, "below_which_half_of_the_heat_is_carried_by_relaxation_times_at_300_K": {"frequency_THz": {"pure": 5.1}, "free_path_nm": {"pure": 820}}, "mean_scattering_rates_of_phonons_at_300_K_per_ns": {"2 THz": {"by_the_defects": 0.073, "by_their_bonds_alone": 0.063, "in_the_pure_crystal": 1.8}, "3 THz": {"by_the_defects": 0.45, "by_their_bonds_alone": 0.41, "in_the_pure_crystal": 6.0}, "4 THz": {"by_the_defects": 2.0, "by_their_bonds_alone": 1.9, "in_the_pure_crystal": 5.9}, "6 THz": {"by_the_defects": 57, "by_their_bonds_alone": 55, "in_the_pure_crystal": 20}, "8 THz": {"by_the_defects": 99, "by_their_bonds_alone": 96, "in_the_pure_crystal": 30}, "12 THz": {"by_the_defects": 100, "by_their_bonds_alone": 82, "in_the_pure_crystal": 91}}}, "lowest_resonance": {"frequency_THz": 7.1}, "the_guest's_neighbours": [{"to": "3 C", "distance_Å": 1.74, "stretching_constant_eV_per_Å2": 4.4}, {"to": "3 Si", "distance_Å": 2.2, "stretching_constant_eV_per_Å2": 6.1}, {"to": "3 Si", "distance_Å": 2.27, "stretching_constant_eV_per_Å2": 2.2}], "principal_stiffnesses_against_moving_that_atom_alone_eV_per_Å2": {"B": [10.9, 13.7, 13.7]}}, "PBEsol": {"mean_conductivity_at_300_K_without_free_carriers_W_per_m_K": {"pure": 415, "1e17 per cm³": 414, "1e18 per cm³": 410, "1e19 per cm³": 376, "1e20 per cm³": 257, "1e21 per cm³": 128}, "defects_per_cm3_that_lower_it_by": {"a tenth": 1.1e+19, "half": 2.2e+20}, "with_1e20_defects_per_cm3": {"fall_at_300_K_percent": 38, "added_thermal_resistivity_at_300_K_m_K_per_kW": 1.5, "conductivity_at_300_K_with_part_of_the_scattering_W_per_m_K": {"the change of the bonds alone, as if the guest had no mass": 263}, "other_conductivities_W_per_m_K": {"across c, at 300 K": {"pure": 440, "with_defects": 264}, "along c, at 300 K": {"pure": 363, "with_defects": 242}, "at 200 K": {"pure": 888, "with_defects": 482}, "at 400 K": {"pure": 262, "with_defects": 177}, "at 600 K": {"pure": 151, "with_defects": 114}, "with boundaries that limit free paths to 20 nm, at 300 K": {"pure": 31.6, "with_defects": 24.8}, "with boundaries that limit free paths to 100 nm, at 300 K": {"pure": 92.0, "with_defects": 56.2}, "with boundaries that limit free paths to 1000 nm, at 300 K": {"pure": 230, "with_defects": 125}}, "below_which_half_of_the_heat_is_carried_by_relaxation_times_at_300_K": {"frequency_THz": {"pure": 4.9}, "free_path_nm": {"pure": 850}}, "mean_scattering_rates_of_phonons_at_300_K_per_ns": {"2 THz": {"by_the_defects": 0.074, "by_their_bonds_alone": 0.062, "in_the_pure_crystal": 2.2}, "3 THz": {"by_the_defects": 0.47, "by_their_bonds_alone": 0.4, "in_the_pure_crystal": 6.0}, "4 THz": {"by_the_defects": 2.1, "by_their_bonds_alone": 1.9, "in_the_pure_crystal": 5.8}, "6 THz": {"by_the_defects": 54, "by_their_bonds_alone": 52, "in_the_pure_crystal": 23}, "8 THz": {"by_the_defects": 100, "by_their_bonds_alone": 94, "in_the_pure_crystal": 35}, "12 THz": {"by_the_defects": 100, "by_their_bonds_alone": 78, "in_the_pure_crystal": 100}}}, "lowest_resonance": {"frequency_THz": 7.0}, "the_guest's_neighbours": [{"to": "3 C", "distance_Å": 1.74, "stretching_constant_eV_per_Å2": 4.3}, {"to": "3 Si", "distance_Å": 2.2, "stretching_constant_eV_per_Å2": 5.8}, {"to": "3 Si", "distance_Å": 2.29, "stretching_constant_eV_per_Å2": 1.9}], "principal_stiffnesses_against_moving_that_atom_alone_eV_per_Å2": {"B": [9.1, 13.4, 13.4]}}}, "agreement": "At 300 K, 1e20 of these defects per cm³ lower the mean conductivity by 38% in r²SCAN, 41% in HSE06 and 38% in PBEsol. So the methods agree closely on the added resistivity, whose largest value is 1.02 times the smallest. The lowest resonance is at 7.1 THz in r²SCAN, 7.1 THz in HSE06 and 7.0 THz in PBEsol.", "structure": {"host": {"cell_in_Å": {"r²SCAN": {"a": 3.076, "c": 10.071}, "HSE06": {"a": 3.069, "c": 10.048}, "PBEsol": {"a": 3.079, "c": 10.08}}, "sites_in_r²SCAN": [["Si", "2a", 0.0, 0.0, 0.0], ["Si", "2b", 0.3333, 0.6667, 0.25], ["C", "2a", 0.0, 0.0, 0.1874], ["C", "2b", 0.3333, 0.6667, 0.4381]], "starting_structure": "a calculated one from the Alexandria database"}, "the_guest's_place_in_r²SCAN_as_fractions_of_the_cell": [0.667, 0.334, 0.394], "nearby_atoms_in_r²SCAN_in_Å_from_the_guest_with_x_along_a_and_y_in_the_plane_of_a_and_b": [["B", 0.0, 0.0, 0.0], ["C", -1.46, 0.84, 0.44], ["C", 1.46, 0.84, 0.43], ["C", 0.0, -1.69, 0.44], ["Si", -1.63, -0.94, 1.15], ["Si", 1.63, -0.95, 1.15], ["Si", 0.0, 1.89, 1.15], ["Si", -1.47, 0.85, -1.49], ["Si", 0.0, -1.7, -1.49], ["Si", 1.47, 0.85, -1.49], ["C", -1.58, -0.91, -2.13], ["C", 1.57, -0.91, -2.13], ["C", 0.0, 1.82, -2.13]]}, "notes": {"on all the methods": ["These values are for this defect alone, spread at random, with no clusters or precipitates. The higher concentrations may be far more than the crystal can dissolve.", "A charged defect comes with free carriers or with other defects that balance its charge, and their own scattering is left out, as is any heat that carriers conduct. For a shallow dopant, the free carriers can scatter more than the dopant does.", "The charge's pull on the ions is included only within the supercell. In 16 tests in r²SCAN, carrying it on to 11 Å by Coulomb's law typically raised the added resistivity by about 10% (from −4 to +21%), so it's probably a little low here, unless other charges screen that pull. The rates at the lowest frequencies typically rose by half, and at most nearly threefold, while some others fell. In 56 more tests it moved the lowest resonance by over 10% in about a tenth, and at most by a factor of two.", "Spin–orbit coupling is left out.", "In r²SCAN, the added resistivity at 1e20 per cm³ changes by 1.9% without the finest mesh of wavevectors, by relaxation times, and by 3.8% if the second neighbours' own force constants come from the strain alone.", "In the small supercell, one k-point leaves a force of up to 0.13 eV/Å in r²SCAN on the structure that was relaxed with several. So the defect feels its periodic images strongly there, and the other methods' differences from r²SCAN are less sure.", "The pure crystal's own force constants and scattering rates were calculated once beforehand, in 392 core-hours, which the runs below leave out.", "VASP prints its BRMIX warning once in a charged cell's first, rough run, since that starts from neutral atoms' density. That one is harmless."]}, "run_times": ["r²SCAN relaxation in VASP, 2 runs (73 to 257 atoms): 438 to 2,770 s each on 32 vCPUs (AMD EPYC).", "r²SCAN relaxation in VASP (73 atoms): 50 s on 16 vCPUs (Intel Xeon).", "r²SCAN force constants in VASP (73 atoms): 1,034 s on 16 vCPUs (Intel Xeon).", "the change in the force constants, and the supercell's stability, 4 runs: 2 to 3 s each on 4 vCPUs (AMD EPYC).", "r²SCAN force constants in VASP, 4 runs (257 atoms): 1,418 to 1,849 s each on 32 vCPUs (AMD EPYC, Intel Xeon).", "the T-matrix, and the Boltzmann equation in phono3py, 3 runs: 225 to 294 s each on 16 vCPUs (AMD EPYC).", "the scattering's phase shifts, for any resonances, 3 runs: 60 to 83 s each on 16 vCPUs (Intel Xeon).", "HSE06 relaxation in VASP (73 atoms): 292 s on 16 vCPUs (AMD EPYC).", "HSE06 force constants in VASP (73 atoms): 1,168 s on 16 vCPUs (Intel Xeon).", "PBEsol relaxation in VASP (73 atoms): 119 s on 16 vCPUs (AMD EPYC).", "PBEsol force constants in VASP (73 atoms): 358 s on 16 vCPUs (AMD EPYC)."]}